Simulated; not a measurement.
{"title": "SiH₂Br₂(g) → SiH₂Br* + Br*, at an adatom and the nearest rest atom (bare Si and bare Si) on Si(111)-2×2 with adatoms", "sort": "dissociative adsorption", "process": "epitaxy on Si from the vapour, or its doping, pretreatment or contamination", "equation": "SiH₂Br₂(g) → SiH₂Br* + Br*", "surface": "Si(111)-2×2 with adatoms: one adatom over a second-layer atom (the T4 site) and one rest atom in each 2×2 unit, as a model of the clean face's larger reconstruction. It is clean. The site is an adatom and the nearest rest atom (Si and Si), which are bare. In the equation, * marks a group on the surface.", "molecules": ["dibromosilane"], "series": [{"series": "dissociative adsorption, as the reaction changes (crystal: Si; face: (111)-2×2 with adatoms; cover of the other sites: none; at an adatom and the nearest rest atom (bare Si and bare Si))", "what_changes": "the reaction", "here": "SiH₂Br₂(g) → SiH₂Br* + Br*"}, {"series": "dissociative adsorption, as the crystal changes (reaction: SiH₂Br₂(g) → SiH₂Br* + Br*; face: (111)-2×2 with adatoms; cover of the other sites: none; site: an adatom and the nearest rest atom)", "what_changes": "the crystal", "here": "Si, at an adatom and the nearest rest atom (bare Si and bare Si)"}], "method": {"slab": "The slab has 8 atomic layers, and was built at the bulk's r²SCAN+rVV10 lattice constants. Its lowest two layers are held, as is the underside's ending of H. The top's reconstruction and cover were chosen, and weren't tested against others. For this record DFT relaxed all but the 36 held atoms of the slab's 111 (Si₉₉H₁₂), in a periodic cell of 13.31 by 13.31 Å at 60° (1.54 nm²) that is 30 Å high.", "dft": "Plane-wave PAW DFT in our DFT code, with a cutoff of 510 eV (around which the plane waves fade out), a 2×2 mesh of k-points shifted from Γ by 0.5 and 0.5 of a step, Gaussian smearing of 0.02 eV and a dipole correction. Each gas is one molecule in a box, at the same cutoff. Structures were converged on r²SCAN+rVV10's own forces, to 0.03 eV/Å unless a doubt says otherwise, by our optimiser, in which a learned potential only chooses the next point. Each energy is then a single point with a search for lower electronic states, magnetic ones included. The values in HSE06-D3(BJ), rev-vdW-DF2 and RPBE are such single points on r²SCAN+rVV10's structures, and not those methods' own minima or saddles. RPBE has no dispersion term, so can put a state that dispersion binds, as it does a large adsorbed molecule, far too high.", "search": "Paths were searched with the potential PET-MAD (PET-MAD-S 1.6, learned from r²SCAN without spin), with D3(BJ) added. From 4 choices of reacting atoms it relaxed 109 poses with the bonds half made, tried to climb from 16 of them to saddles, and drove the bonds from 10 other starts, and found 10 paths, repeats included. The choices were of these sorts: SiH₂Br goes to the Si adatom and Br to the Si rest atom; SiH₂Br goes to the Si rest atom and Br to the Si adatom. 4 of the lowest paths were then tried in DFT. The record gives one that runs downhill from the gas if there is one, and otherwise the lowest, preferring those without side reactions. Each saddle has a negative curvature in DFT, and was followed down on both sides. A lower path, or another reaction altogether, may exist. Any barrier between the gas and the path's start wasn't searched for in DFT.", "zero_point_terms": "They are harmonic, from the vibrations of 16 atoms at and around the reacting bonds, with all the others held. Each is for r²SCAN+rVV10's own states, and needn't suit a method whose value is between others.", "warnings": "The optimiser's points go through the program's interface for dynamics, which can warn of a trajectory's energy whenever the search jumps to an unrelated structure. A real change of electronic state at a given structure shows against its single point, and is then listed as a doubt."}, "known_errors": ["This sort of step missed our check against measurements. Against 3 measured activation energies of hydrides' and HCl's sticking on Si(001) and Ge(001), with zero-point terms added and the lowest of our mechanisms for each, r²SCAN+rVV10 was off by 0.33 eV on average (98% of their mean size), and too low in each. On the same structures the error was 0.26 eV (77%) in HSE06-D3(BJ), 0.21 eV (62%) in rev-vdW-DF2, 0.19 eV (57%) in RPBE. An apparent activation energy of sticking is only a rough measure of the saddle's energy from the gas.", "In 94 random steps of this kind, a second search with two to four times the tries found a path more than 0.1 eV lower, or one with no barrier, in 6, where barriers averaged 1.0 eV. Six slower ones hadn't ended, and neither search can find a mechanism that wasn't among its routes.", "On our structures, mostly of non-metals, VASP's single points repeated 133 of r²SCAN+rVV10's barriers to 0.008 eV on average (1% of their mean size), and 159 reaction energies to 0.012 eV (1%). A finer k-mesh moved such values by under 0.01 eV on average (under 1%), and by 0.17 eV at most.", "Energies are electronic ones, extrapolated to no smearing, with no zero-point, thermal or entropy terms and no spin–orbit coupling. They hold for this slab and coverage, and the slab's size wasn't varied for this case."], "doubts": ["Some of these results are doubtful; see the notes after them."], "reacting_bonds": {"site_and_mechanism": "SiH₂Br goes to the Si rest atom and Br to the Si adatom", "bonds_to_form": ["Si112–Si3", "Br113–Si110"], "bonds_to_break": ["Si112–Br113"], "bonds_free_to_break_or_stay": ["Si110–Si4"]}, "outcome": "One saddle was found on the path.", "values": [{"quantity": "barrier", "definition": "The energy of the saddle less that of the adsorbed complex. The path itself starts 0.17 eV above the latter, and no barrier between those two was calculated.", "eV": {"r²SCAN+rVV10": 0.35, "HSE06-D3(BJ)": 0.38, "rev-vdW-DF2": 0.34, "RPBE": 0.29}, "agreement": "The slab's 3 methods with dispersion span 0.04 eV, or 11% of r²SCAN+rVV10's value.", "zero_point_term_to_add_eV": {"r²SCAN+rVV10": -0.03}}, {"quantity": "saddle's energy from the gas", "definition": "The energy of the saddle less that of the reactants apart. It's negative where the saddle lies below the gas's level.", "eV": {"r²SCAN+rVV10": -0.13, "HSE06-D3(BJ)": -0.32, "rev-vdW-DF2": -0.15, "RPBE": 0.53}, "agreement": "The slab's 3 methods with dispersion agree on the sign, and span 0.19 eV, or 146% of r²SCAN+rVV10's value. RPBE, without dispersion, has the opposite sign to r²SCAN+rVV10.", "zero_point_term_to_add_eV": {"r²SCAN+rVV10": -0.02}}, {"quantity": "reverse barrier", "definition": "The energy of the saddle less that of the path's end.", "eV": {"r²SCAN+rVV10": 2.13, "HSE06-D3(BJ)": 2.28, "rev-vdW-DF2": 1.94, "RPBE": 1.99}, "agreement": "The slab's 3 methods with dispersion span 0.34 eV, or 16% of r²SCAN+rVV10's value.", "zero_point_term_to_add_eV": {"r²SCAN+rVV10": -0.06}}, {"quantity": "largest rise", "definition": "Each method's own largest rise from one state to a later one, between the reactants and the products, among the states that it calculated. In r²SCAN+rVV10 it's from the adsorbed complex to the saddle.", "eV": {"r²SCAN+rVV10": 0.35, "HSE06-D3(BJ)": 0.38, "rev-vdW-DF2": 0.34, "RPBE": 0.53}, "agreement": "The slab's 3 methods with dispersion span 0.04 eV, or 11% of r²SCAN+rVV10's value.", "zero_point_term_to_add_eV": {"r²SCAN+rVV10": -0.03}}, {"quantity": "adsorption energy", "definition": "The energy of the adsorbed complex less that of the reactants apart. It's negative where the gas binds, before it reacts. Only places near the reacting sites were searched.", "eV": {"r²SCAN+rVV10": -0.47, "HSE06-D3(BJ)": -0.7, "rev-vdW-DF2": -0.49, "RPBE": 0.24}, "agreement": "The slab's 3 methods with dispersion agree on the sign, and span 0.23 eV, or 49% of r²SCAN+rVV10's value. RPBE, without dispersion, has the opposite sign to r²SCAN+rVV10.", "zero_point_term_to_add_eV": {"r²SCAN+rVV10": 0.01}}, {"quantity": "reaction energy", "definition": "The energy of the path's end less that of the reactants apart. It's negative where the step releases energy. The product is the minimum in which this path ends, and may not be the lowest.", "eV": {"r²SCAN+rVV10": -2.26, "HSE06-D3(BJ)": -2.59, "rev-vdW-DF2": -2.09, "RPBE": -1.45}, "agreement": "The slab's 3 methods with dispersion agree on the sign, and span 0.50 eV, or 22% of r²SCAN+rVV10's value. RPBE, without dispersion, has the same sign as r²SCAN+rVV10.", "zero_point_term_to_add_eV": {"r²SCAN+rVV10": 0.03}}], "rate_constants": {"about": "log₁₀ of rates in s⁻¹ over one saddle at one site, by harmonic transition-state theory. Each takes its method's energies, and r²SCAN+rVV10's quantum vibrations of the atoms that the zero-point terms cover, with those under 50 cm⁻¹ raised to that. The spread is that of the methods with dispersion. It isn't the whole error, since tunnelling, other paths, anharmonic motion and the other atoms' entropy are left out. None is given where a barrier is too low for the theory, or from a molecule that the method binds by under 3kT. They haven't been checked against measurements, and aren't rates of growth or etching.", "tables": [{"of": "From the gas over the saddle. It's for a free site and an ideal gas at 1 Torr, and holds while adsorbed molecules mostly desorb again. None is given where they would mostly fill the site.", "rates": [{"celsius": 400, "log10_per_second": {"r²SCAN+rVV10": 1.8, "HSE06-D3(BJ)": 3.2, "rev-vdW-DF2": 2.0, "RPBE": -3.1}, "spread_in_decades": 1.4}, {"celsius": 600, "log10_per_second": {"r²SCAN+rVV10": 1.8, "HSE06-D3(BJ)": 2.9, "rev-vdW-DF2": 1.9, "RPBE": -2.0}, "spread_in_decades": 1.1}, {"celsius": 800, "log10_per_second": {"r²SCAN+rVV10": 1.8, "HSE06-D3(BJ)": 2.7, "rev-vdW-DF2": 1.9, "RPBE": -1.3}, "spread_in_decades": 0.9}, {"celsius": 1000, "log10_per_second": {"r²SCAN+rVV10": 1.8, "HSE06-D3(BJ)": 2.6, "rev-vdW-DF2": 1.9, "RPBE": -0.8}, "spread_in_decades": 0.8}]}, {"of": "From the adsorbed complex over the saddle. The molecule can desorb instead, so this doesn't rank gases by how readily they react.", "rates": [{"celsius": 400, "log10_per_second": {"r²SCAN+rVV10": 10.0, "HSE06-D3(BJ)": 9.7, "rev-vdW-DF2": 10.0, "RPBE": null}, "spread_in_decades": 0.3}, {"celsius": 600, "log10_per_second": {"r²SCAN+rVV10": 10.5, "HSE06-D3(BJ)": 10.3, "rev-vdW-DF2": 10.6, "RPBE": null}, "spread_in_decades": 0.3}, {"celsius": 800, "log10_per_second": {"r²SCAN+rVV10": 10.9, "HSE06-D3(BJ)": 10.7, "rev-vdW-DF2": 10.9, "RPBE": null}, "spread_in_decades": 0.2}, {"celsius": 1000, "log10_per_second": {"r²SCAN+rVV10": 11.1, "HSE06-D3(BJ)": 11.0, "rev-vdW-DF2": 11.1, "RPBE": null}, "spread_in_decades": 0.1}]}, {"of": "Backwards from the path's end over the saddle.", "rates": [{"celsius": 400, "log10_per_second": {"r²SCAN+rVV10": -2.5, "HSE06-D3(BJ)": -3.6, "rev-vdW-DF2": -1.1, "RPBE": -1.4}, "spread_in_decades": 2.5}, {"celsius": 600, "log10_per_second": {"r²SCAN+rVV10": 1.1, "HSE06-D3(BJ)": 0.3, "rev-vdW-DF2": 2.2, "RPBE": 2.0}, "spread_in_decades": 1.9}, {"celsius": 800, "log10_per_second": {"r²SCAN+rVV10": 3.4, "HSE06-D3(BJ)": 2.7, "rev-vdW-DF2": 4.3, "RPBE": 4.1}, "spread_in_decades": 1.6}, {"celsius": 1000, "log10_per_second": {"r²SCAN+rVV10": 5.0, "HSE06-D3(BJ)": 4.4, "rev-vdW-DF2": 5.7, "RPBE": 5.5}, "spread_in_decades": 1.3}]}]}, "states": {"about": "All of these are r²SCAN+rVV10's, unless a key names another method. An atom's number is its place in the cell, and a bonded neighbour is any atom within about 1.3 times the sum of the covalent radii, which at a saddle can be a mere contact. Energies count from the surface before the step, with any arriving gas far away. An imaginary wavenumber is from DFT's curvature along a direction that the optimiser's model gave, so its size is a lower limit. Stiff vibrations are the harmonic ones above 1300 cm⁻¹, of the atoms around the reacting bonds alone. Bader's charges are left out where their basins were doubtful, and on a slab with covalent bonds between like atoms, where their signs can mislead. Löwdin's are on another scale, and are too positive by the electrons that their orbitals miss, as their mean shows. A slab's gap and edges are those of the whole thin slab at its k-points, surface states and underside included, so they aren't the material's own. Those points omit Γ, so they can overstate even the slab's gap, and serve only to compare states. Where a molecule has no bound empty level, its LUMO is a state of its box. The dipole is the whole cell's, and is positive where its positive end is on top.", "in_order": [{"state": "the surface before the step", "is": "a minimum", "lengths_Å": {"Si110–Si4": 2.47}, "bonded_neighbours_Å": {"Si3": "Si15 2.35, Si17 2.35, Si14 2.35", "Si4": "Si16 2.39, Si13 2.40, Si18 2.40, Si110 2.47", "Si110": "Si16 2.40, Si2 2.46, Si4 2.47, Si6 2.47"}, "loewdin_charges_e": {"Si3": -0.18, "Si4": 0.07, "Si110": 0.15, "mean of all atoms": 0.04}, "gap_eV": {"r²SCAN+rVV10": 0.8, "HSE06-D3(BJ)": 1.12}, "band_edges_from_the_vacuum_eV": {"r²SCAN+rVV10": {"highest_filled": -5.12, "lowest_empty": -4.32}, "HSE06-D3(BJ)": {"highest_filled": -5.25, "lowest_empty": -4.12}}, "dipole_e_Å": -0.23}, {"state": "the arriving gas", "is": "a molecule of SiH₂Br₂", "lengths_Å": {"Si112–Br113": 2.2}, "stiff_vibrations_per_cm": [2257, 2273], "bonded_neighbours_Å": {"Si112": "H115 1.47, H116 1.47, Br113 2.20, Br114 2.20", "Br113": "Si112 2.20"}, "loewdin_charges_e": {"Si112": 0.82, "Br113": -0.19, "mean of all atoms": 0.06}, "homo_lumo_gap_eV": {"r²SCAN+rVV10": 6.38, "HSE06-D3(BJ)": 7.02}}, {"state": "the adsorbed complex", "is": "a minimum off the path, the lowest that was found with the gas whole, which may lie at another site", "energy_eV": -0.47, "lengths_Å": {"Si112–Br113": 2.21, "Br114–Si11": 3.82, "Br113–Si3": 3.84}, "stiff_vibrations_per_cm": [2227, 2263], "bonded_neighbours_Å": {"Si3": "Si15 2.35, Si14 2.35, Si17 2.36", "Si11": "Si24 2.35, Si13 2.35, Si21 2.36", "Si112": "H115 1.47, H116 1.48, Br113 2.21, Br114 2.21", "Br113": "Si112 2.21", "Br114": "Si112 2.21"}, "loewdin_charges_e": {"Si3": -0.19, "Si11": -0.19, "Si112": 0.78, "Br113": -0.16, "Br114": -0.16, "mean of all atoms": 0.04}, "gap_eV": {"r²SCAN+rVV10": 0.77, "HSE06-D3(BJ)": 1.09}, "dipole_e_Å": -0.13}, {"state": "the path's start", "is": "a minimum", "energy_eV": -0.3, "lengths_Å": {"Si112–Si3": 3.37, "Br113–Si110": 3.98, "Si112–Br113": 2.22, "Si110–Si4": 2.47}}, {"state": "the saddle", "is": "a saddle", "energy_eV": -0.13, "lengths_Å": {"Si112–Si3": 2.47, "Br113–Si110": 2.82, "Si112–Br113": 2.49, "Si110–Si4": 2.59}, "angles_deg": {"Br113–Si112–Si3": 89, "Si112–Br113–Si110": 131, "Si4–Si110–Br113": 169}, "imaginary_wavenumber_per_cm": 111, "stiff_vibrations_per_cm": [2100, 2143], "bonded_neighbours_Å": {"Si3": "Si14 2.34, Si17 2.34, Si15 2.35, Si112 2.47", "Si4": "Si16 2.37, Si13 2.41, Si18 2.41, Si110 2.59", "Si110": "Si2 2.42, Si6 2.42, Si16 2.49, Si4 2.59, Br113 2.82", "Si112": "H116 1.49, H115 1.49, Br114 2.33, Br113 2.49, Si3 2.47", "Br113": "Si112 2.49, Si110 2.82"}, "loewdin_charges_e": {"Si3": -0.02, "Si4": 0.05, "Si110": 0.21, "Si112": 0.61, "Br113": -0.2, "mean of all atoms": 0.04}, "gap_eV": {"r²SCAN+rVV10": 0.76, "HSE06-D3(BJ)": 1.08}, "dipole_e_Å": -0.92}, {"state": "the path's end", "is": "a minimum", "energy_eV": -2.26, "lengths_Å": {"Si112–Si3": 2.35, "Br113–Si110": 2.24, "Si112–Br113": 4.56, "Si110–Si4": 2.46}, "stiff_vibrations_per_cm": [2197, 2211], "bonded_neighbours_Å": {"Si3": "Si14 2.34, Si15 2.34, Si17 2.34, Si112 2.35", "Si4": "Si16 2.37, Si13 2.41, Si18 2.42, Si110 2.46", "Si110": "Br113 2.24, Si2 2.46, Si6 2.46, Si4 2.46, Si16 2.64", "Si112": "H116 1.48, H115 1.48, Br114 2.24, Si3 2.35", "Br113": "Si110 2.24"}, "loewdin_charges_e": {"Si3": 0.0, "Si4": 0.03, "Si110": 0.32, "Si112": 0.55, "Br113": -0.17, "mean of all atoms": 0.04}, "gap_eV": {"r²SCAN+rVV10": 0.7, "HSE06-D3(BJ)": 1.01}, "dipole_e_Å": -0.35}]}, "structures": {"about": "Positions in Å of the reacting groups and the atoms that hold them, with the vacuum along +z. The slab is periodic in its plane, so two bonded atoms may be printed a cell apart. The minima and saddles are r²SCAN+rVV10's.", "the path's start": "Si2 8.93 0.10 17.58; Si3 5.55 1.92 18.11; Si4 12.09 1.92 17.57; Si6 8.93 3.75 17.58; Si13 13.24 -0.12 17.06; Si14 6.59 0.11 17.05; Si15 3.46 1.93 17.04; Si16 9.98 1.93 16.45; Si17 6.59 3.73 17.05; Si18 13.24 3.97 17.06; Si110 9.98 1.92 18.86; Si112 4.92 1.95 21.42; Br113 7.12 1.84 21.62; Br114 4.04 1.99 23.46; H115 4.53 3.22 20.77; H116 4.40 0.74 20.76", "the saddle": "Si2 8.95 0.10 17.56; Si3 5.58 1.92 17.93; Si4 12.04 1.92 17.64; Si6 8.95 3.75 17.56; Si13 13.22 -0.11 17.09; Si14 6.63 0.04 17.02; Si15 3.40 1.92 17.04; Si16 10.00 1.93 16.44; Si17 6.63 3.80 17.02; Si18 13.22 3.95 17.09; Si110 9.78 1.92 18.92; Si112 5.17 1.93 20.37; Br113 7.63 1.93 20.74; Br114 4.99 1.96 22.69; H115 4.38 3.18 20.19; H116 4.42 0.65 20.22", "the path's end": "Si2 9.00 0.17 17.65; Si3 5.55 1.92 17.75; Si4 12.01 1.92 17.65; Si6 9.00 3.68 17.66; Si13 13.20 -0.10 17.08; Si14 6.68 0.02 17.01; Si15 3.34 1.93 17.01; Si16 9.99 1.93 16.41; Si17 6.69 3.84 17.03; Si18 13.21 3.94 17.09; Si110 9.99 1.92 19.06; Si112 5.57 1.85 20.10; Br113 9.97 1.89 21.30; Br114 6.31 3.79 20.93; H115 4.21 1.63 20.64; H116 6.48 0.78 20.59"}, "notes_on_the_results": {"doubts": ["Another proposed path, which might be lower, came to nothing in DFT. It reacted in another way first."]}, "run_times": ["relaxations with the learned potential PET-MAD and D3(BJ) (111 atoms): 31 s on 8 vCPUs (AMD EPYC).", "search for the step's paths with the learned potential PET-MAD and D3(BJ) (116 atoms): 1,640 s on 16 vCPUs (AMD EPYC).", "r²SCAN+rVV10 relaxation in our DFT code, with the learned potential PET-MAD choosing the steps, 4 runs (111 to 116 atoms): 46 to 305 s each on 16 vCPUs (AMD EPYC, Intel Xeon).", "r²SCAN+rVV10 single point in our DFT code, with a search for lower electronic states, 7 runs (111 to 116 atoms): 126 to 353 s each on 16 vCPUs (AMD EPYC, Intel Xeon, Intel Xeon 6975P-C).", "r²SCAN+rVV10 relaxation of a molecule in our DFT code, with the learned potential PET-MAD choosing the steps (5 atoms): 19 s on 8 vCPUs (AMD EPYC).", "r²SCAN+rVV10 single point of a molecule in our DFT code, with a search for lower electronic states (5 atoms): 18 s on 8 vCPUs (AMD EPYC).", "r²SCAN+rVV10 search for saddles and their ends in our DFT code, with the learned potential PET-MAD choosing the steps (116 atoms): 5,612 s on 16 vCPUs (Intel Xeon).", "rev-vdW-DF2 single point of a molecule in our DFT code, with a search for lower electronic states (5 atoms): 23 s on 8 vCPUs (Intel Xeon).", "RPBE single point of a molecule in our DFT code, with a search for lower electronic states (5 atoms): 11 s on 8 vCPUs (Intel Xeon).", "HSE06-D3(BJ) single point of a molecule in our DFT code, with a search for lower electronic states (5 atoms): 27 s on 8 vCPUs (Intel Xeon).", "rev-vdW-DF2 single point in our DFT code, with a search for lower electronic states (111 atoms): 88 s on 16 vCPUs (AMD EPYC).", "RPBE single point in our DFT code, with a search for lower electronic states (111 atoms): 73 s on 16 vCPUs (AMD EPYC).", "HSE06-D3(BJ) single point in our DFT code, with a search for lower electronic states (111 atoms): 20 s on one H200.", "rev-vdW-DF2 single points on 3 structures in our DFT code, with a search for lower electronic states (116 atoms): 946 s on 16 vCPUs (Intel Xeon).", "RPBE single points on 3 structures in our DFT code, with a search for lower electronic states (116 atoms): 897 s on 16 vCPUs (Intel Xeon).", "HSE06-D3(BJ) single points on 3 structures in our DFT code, with a search for lower electronic states (116 atoms): 1,362 s on 16 vCPUs (AMD EPYC).", "r²SCAN+rVV10 force constants by finite differences in our DFT code, 4 runs (111 to 116 atoms): 560 to 1,932 s each on 16 vCPUs (AMD EPYC, Intel Xeon).", "r²SCAN+rVV10 force constants by finite differences in our DFT code (5 atoms): 123 s on 8 vCPUs (Intel Xeon)."]}